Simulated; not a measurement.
{"material": "PbTiO₃/LaAl₀.₂₅Lu₀.₇₅O₃ on KTaO₃(001)", "family": "junctions of perovskite oxides", "design": {"substrate": "KTaO3", "face": "001", "first": "PbTiO3", "second": "LaAl0.25Lu0.75O3"}, "junction": "PbTiO₃/LaAl₀.₂₅Lu₀.₇₅O₃ on KTaO₃(001)", "structure": "perovskite", "substrate": "KTaO₃", "face": "(001)", "method": {"program": "dft", "version": "0.2.0 for most permittivities and relaxations of superlattices", "settings": "PAW at 520 eV. Each layer is relaxed in r²SCAN as a strained bulk crystal. Its band edges are those of a dielectric-dependent hybrid, which is PBE0 with its share of exact exchange set once to the inverse of the layer's electronic permittivity in r²SCAN. r²SCAN adds the shifts from a finer k-mesh and from spin–orbit coupling. The potentials at the atoms of an r²SCAN superlattice line up the two layers, whose middles are held while the interfaces relax, and the barriers are the mean of its two interfaces'."}, "check_against_measurements": {"summary": "The barrier for holes was compared with five measured junctions (Schafranek et al., 2011; Treske et al., 2015; Baniecki et al., 2017; Kim et al., 2019; Hoffmann et al., 2026), which are too few for a verdict. Two of the five are photoemission values that their authors think 0.3 and 0.4 eV too small, and two more junctions were left out since laboratories disagree. Its mean error was 0.58 eV in a value, more than the measured values' mean size of 0.34 eV, and 0.43 eV in a change between two junctions, which beats predicting no change (0.73 eV) only through one of the five. Two barriers calculated as 1.1 eV were measured as 0.16 and 0.30 eV, and one calculated as −0.54 eV as 0.15 eV. HSE06, which hadn't been chosen beforehand, did better on the same five, with 0.37 eV in a value and 0.16 eV in a change. The barrier for electrons did worse than predicting no change, with a mean error of 1.2 eV on six junctions, whose values were derived from valence offsets and gaps, or from tunnelling fits that their authors call underestimates (Kim et al., 2017 and 2019; Cho et al., 2021). Alloys and the gaps are unchecked.", "properties": {"barrier for holes": {"bar": "missed, with too few cases, an error in a change of 0.43 eV, against a bar of 0.35 and 0.73 for predicting no change, and an error in a value of 0.58 eV, against a bar of 0.17", "least_change_taken_as_resolved": "0.75 eV"}}, "failed": {"barrier for electrons": "an error in a change of 0.83 eV, against a bar of 0.13 and 0.27 for predicting no change"}}, "warnings": "An alloy is one small ordered cell, the interfaces are undoped, and the atoms don't vibrate. Whether a layer could be grown, or would relax its strain, separate or take another structure, is untested. Each bulk layer keeps a centre of inversion, so a ferroelectric is calculated unpolarised. The superlattice's free planes can polarise. In five junctions with a titanate, barring their moves in the plane changed the r²SCAN line-up by up to 0.05 eV. Relaxed in the DFT code's r²SCAN, eleven alloys' lattice constants lay from 0.1% below to 0.8% above the interpolated ones, so an alloy's strains can be out by that much. Two B cations in equal amounts are in rock-salt order, whose gap may be far from a random alloy's. The layers share an AO plane at one interface and a BO₂ plane at the other, and the barriers are the mean of the two. Those planes leave no charge even where the cations' valences differ, so any electron gas is left out.", "definitions": "The barrier for electrons is the second layer's conduction edge less the first's, and that for holes is the first's valence edge less the second's. Of the four methods, the last is the result, and the only one that the check against measurements speaks of. The substrate only sets the lattice in the plane. Strain is positive under tension, against a lattice that in an alloy is interpolated linearly between calculated ones.", "barriers_from_the_first_layer_into_the_second_eV": {"r²SCAN": {"electrons": 3.088, "holes": -0.499}, "HSE06": {"electrons": 3.277, "holes": 0.195}, "dielectric-dependent hybrid": {"electrons": 3.602, "holes": 0.566}, "that hybrid with spin–orbit coupling": {"electrons": 3.641, "holes": 0.343}}, "calculated_alignment": "straddling (type I)", "layers": [{"material": "PbTiO₃", "is_an_ordered_model_of_an_alloy": false, "strains_along_the_cell_vectors_in_the_plane_percent": [1.42, 1.42], "principal_strains_in_the_plane_percent": [1.42, 1.42], "strain_along_the_growth_percent": -1.2, "mean_bonds_A": {"Ti–O": 1.982}, "mean_B_O_B_angles_degrees": {"in the plane": 173.6, "across the plane": 171.4}, "electronic_permittivity_r2scan": 7.62, "share_of_exact_exchange": 0.131, "orbitals_of_the_edges_r2scan": {"valence": {"O 2p": 0.74, "Pb 6s": 0.259}, "conduction": {"Ti 3d": 0.998}}, "gap_eV": {"r²SCAN": 1.765, "HSE06": 2.583, "dielectric-dependent hybrid": 2.396, "that hybrid with spin–orbit coupling": 2.368}, "structure_before_relaxing_A": {"symbols": ["O", "O", "O", "O", "O", "O", "O", "O", "O", "O", "O", "O", "Ti", "Ti", "Ti", "Ti", "Pb", "Pb", "Pb", "Pb"], "cell": [[5.643, 0.0, 0.0], [0.0, 5.643, 0.0], [0.0, 0.0, 7.802716]], "positions": [[1.269675, 1.551825, -0.19506], [4.091175, 1.269675, 0.19506], [1.551825, 4.373325, -0.19506], [4.373325, 4.091175, 0.19506], [0.282161, 0.0, 1.950679], [2.539339, 2.8215, 1.950679], [1.269675, 1.551825, 4.096418], [4.091175, 1.269675, 3.706298], [1.551825, 4.373325, 4.096418], [4.373325, 4.091175, 3.706298], [-0.282161, 0.0, 5.852037], [3.103661, 2.8215, 5.852037], [0.0, 0.0, 0.0], [2.8215, 2.8215, 0.0], [0.0, 0.0, 3.901358], [2.8215, 2.8215, 3.901358], [2.8215, 0.0, 1.950679], [0.0, 2.8215, 1.950679], [2.8215, 0.0, 5.852037], [0.0, 2.8215, 5.852037]]}, "structure_after_relaxing_A": {"symbols": ["O", "O", "O", "O", "O", "O", "O", "O", "O", "O", "O", "O", "Ti", "Ti", "Ti", "Ti", "Pb", "Pb", "Pb", "Pb"], "cell": [[5.643, 0.0, 0.0], [0.0, 5.643, 0.0], [0.0, 0.0, 7.774371]], "positions": [[1.410413, 1.411057, 7.66237], [4.231913, 1.410443, 0.112001], [1.411087, 4.232557, 7.66237], [4.232587, 4.231943, 0.112001], [0.146662, -0.00026, 1.943593], [2.674838, 2.82124, 1.943593], [1.410413, 1.411057, 3.999187], [4.231913, 1.410443, 3.775184], [1.411087, 4.232557, 3.999187], [4.232587, 4.231943, 3.775184], [5.496338, 0.00026, 5.830778], [2.968162, 2.82176, 5.830778], [0.0, 0.0, 0.0], [2.8215, 2.8215, 0.0], [-0.0, 0.0, 3.887185], [2.8215, 2.8215, 3.887185], [2.840936, 0.000621, 1.943593], [-0.019436, 2.822121, 1.943593], [2.802064, -0.000621, 5.830778], [0.019436, 2.820879, 5.830778]]}}, {"material": "LaAl₀.₂₅Lu₀.₇₅O₃", "is_an_ordered_model_of_an_alloy": true, "strains_along_the_cell_vectors_in_the_plane_percent": [-2.32, -2.32], "principal_strains_in_the_plane_percent": [-2.32, -2.32], "strain_along_the_growth_percent": 3.34, "mean_bonds_A": {"Al–O": 1.967, "Lu–O": 2.177}, "warning": "The spin–orbit shift of a valence edge with Lu 4f in it is r²SCAN's, and is too large. In LaLuO₃ the DFT code gives 0.21 eV in r²SCAN, and 0.04 eV in the hybrid itself.", "mean_B_O_B_angles_degrees": {"in the plane": 145.9, "across the plane": 149.0}, "electronic_permittivity_r2scan": 4.4, "share_of_exact_exchange": 0.227, "orbitals_of_the_edges_r2scan": {"valence": {"O 2p": 0.633, "Lu 5p": 0.009, "Lu 4f": 0.33, "La 5d": 0.017, "La 4f": 0.006}, "conduction": {"O 2s": 0.006, "O 2p": 0.038, "Lu 5d": 0.239, "La 5d": 0.21, "La 4f": 0.501}}, "gap_eV": {"r²SCAN": 4.354, "HSE06": 6.055, "dielectric-dependent hybrid": 6.565, "that hybrid with spin–orbit coupling": 6.352}, "structure_before_relaxing_A": {"symbols": ["O", "O", "O", "O", "O", "O", "O", "O", "O", "O", "O", "O", "Al", "Lu", "Lu", "Lu", "La", "La", "La", "La"], "cell": [[5.643, 0.0, 0.0], [0.0, 5.643, 0.0], [0.0, 0.0, 8.285857]], "positions": [[1.269675, 1.551825, -0.207144], [4.091175, 1.269675, 0.207144], [1.551825, 4.373325, -0.207144], [4.373325, 4.091175, 0.207144], [0.282153, 0.0, 2.071464], [2.539347, 2.8215, 2.071464], [1.269675, 1.551825, 4.350073], [4.091175, 1.269675, 3.935784], [1.551825, 4.373325, 4.350073], [4.373325, 4.091175, 3.935784], [-0.282153, 0.0, 6.214393], [3.103653, 2.8215, 6.214393], [0.0, 0.0, 0.0], [2.8215, 2.8215, 0.0], [0.0, 0.0, 4.142929], [2.8215, 2.8215, 4.142929], [2.8215, 0.0, 2.071464], [0.0, 2.8215, 2.071464], [2.8215, 0.0, 6.214393], [0.0, 2.8215, 6.214393]]}, "structure_after_relaxing_A": {"symbols": ["O", "O", "O", "O", "O", "O", "O", "O", "O", "O", "O", "O", "Al", "Lu", "Lu", "Lu", "La", "La", "La", "La"], "cell": [[5.643, 0.0, 0.0], [0.0, 5.643, 0.0], [0.070403, -0.006293, 8.443183]], "positions": [[1.177259, 1.515971, 8.052609], [4.151407, 1.126968, 0.390961], [1.561995, 4.509739, 8.052222], [4.536144, 4.120736, 0.390574], [0.573111, 0.160694, 1.982468], [2.277157, 2.994264, 2.095386], [1.099536, 1.750338, 4.782349], [3.922303, 1.062575, 3.645869], [1.791099, 4.574131, 4.797314], [4.613866, 3.886369, 3.660834], [5.140292, -0.166988, 6.460715], [3.436245, 2.642442, 6.347797], [0.0, 0.0, -0.0], [2.8215, 2.8215, -0.0], [0.035201, -0.003147, 4.221591], [2.856701, 2.818353, 4.221591], [2.919924, -0.200241, 2.008372], [-0.045271, 2.587745, 1.998652], [2.793479, 0.193948, 6.434811], [0.115674, 3.048962, 6.444531]]}}], "superlattice": {"thicknesses_A": {"LaAl₀.₂₅Lu₀.₇₅O₃": 23.2, "PbTiO₃": 25.3}, "atoms_held": [1, 3, 6, 8, 11, 14, 17, 20, 23, 26, 29, 31, 34, 36, 39, 42, 45, 48, 51, 53, 56, 59, 63, 66, 70, 73, 76, 79, 82, 85, 89, 92, 95, 98, 102, 105, 108, 111, 115, 118], "structure_before_relaxing_A": {"symbols": ["O", "O", "O", "O", "O", "O", "O", "O", "O", "O", "O", "O", "O", "O", "O", "O", "O", "O", "O", "O", "O", "O", "O", "O", "O", "O", "O", "O", "O", "O", "O", "O", "O", "Al", "Al", "Al", "Lu", "Lu", "Lu", "Lu", "Lu", "Lu", "Lu", "Lu", "La", "La", "La", "La", "La", "La", "La", "La", "La", "La", "La", "O", "O", "O", "O", "O", "O", "O", "O", "O", "O", "O", "O", "O", "O", "O", "O", "O", "O", "O", "O", "O", "O", "O", "O", "O", "O", "O", "O", "O", "O", "O", "O", "O", "O", "O", "O", "O", "O", "O", "Ti", "Ti", "Ti", "Ti", "Ti", "Ti", "Ti", "Ti", "Ti", "Ti", "Ti", "Ti", "Ti", "Pb", "Pb", "Pb", "Pb", "Pb", "Pb", "Pb", "Pb", "Pb", "Pb", "Pb", "Pb", "Pb"], "cell": [[5.643, 0.0, 0.0], [0.0, 5.643, 0.0], [0.193608, -0.017306, 48.485459]], "positions": [[1.300464, 1.504958, 48.094885], [1.177259, 1.515971, 8.052609], [1.247662, 1.509678, 16.495792], [4.22181, 1.120675, 8.834144], [4.292213, 1.114382, 17.277327], [1.685201, 4.498726, 48.094498], [1.561995, 4.509739, 8.052222], [1.632398, 4.503446, 16.495405], [4.606547, 4.114443, 8.833757], [4.67695, 4.10815, 17.27694], [0.573111, 0.160694, 1.982468], [0.643514, 0.154401, 10.425651], [0.713917, 0.148108, 18.868834], [2.277157, 2.994264, 2.095386], [2.34756, 2.987971, 10.538569], [2.417963, 2.981678, 18.981752], [1.099536, 1.750338, 4.782349], [1.169939, 1.744045, 13.225532], [1.240342, 1.737752, 21.668715], [3.922303, 1.062575, 3.645869], [3.992706, 1.056282, 12.089052], [4.063109, 1.049989, 20.532235], [1.791099, 4.574131, 4.797314], [1.861502, 4.567838, 13.240497], [1.931905, 4.561545, 21.68368], [4.613866, 3.886369, 3.660834], [4.684269, 3.880076, 12.104017], [4.754672, 3.873783, 20.5472], [5.140292, 5.476012, 6.460715], [5.210695, 5.469719, 14.903898], [3.436245, 2.642442, 6.347797], [3.506648, 2.636149, 14.79098], [3.577051, 2.629856, 23.234163], [0.0, 0.0, 0.0], [0.070403, 5.636707, 8.443183], [0.140806, 5.630414, 16.886366], [2.891903, 2.815207, 8.443183], [2.962306, 2.808914, 16.886366], [0.035201, 5.639853, 4.221591], [0.105604, 5.63356, 12.664774], [0.176007, 5.627267, 21.107957], [2.856701, 2.818353, 4.221591], [2.927104, 2.81206, 12.664774], [2.997507, 2.805767, 21.107957], [2.919924, 5.442759, 2.008372], [2.990327, 5.436466, 10.451555], [3.06073, 5.430173, 18.894738], [5.597729, 2.587745, 1.998652], [5.668132, 2.581452, 10.441835], [0.095535, 2.575159, 18.885018], [2.793479, 0.193948, 6.434811], [2.863882, 0.187655, 14.877994], [0.115674, 3.048962, 6.444531], [0.186077, 3.042669, 14.887714], [0.25648, 3.036376, 23.330897], [1.604021, 1.393751, 25.050345], [1.604021, 1.393751, 32.824716], [1.604021, 1.393751, 40.599087], [4.425521, 1.393137, 25.274347], [4.425521, 1.393137, 33.048718], [4.425521, 1.393137, 40.823089], [4.231913, 1.410443, 0.112001], [1.604695, 4.215251, 25.050345], [1.604695, 4.215251, 32.824716], [1.604695, 4.215251, 40.599087], [4.426195, 4.214637, 25.274347], [4.426195, 4.214637, 33.048718], [4.426195, 4.214637, 40.823089], [4.232587, 4.231943, 0.112001], [0.34027, 5.625434, 27.105939], [0.34027, 5.625434, 34.88031], [0.34027, 5.625434, 42.654681], [2.868446, 2.803934, 27.105939], [2.868446, 2.803934, 34.88031], [2.868446, 2.803934, 42.654681], [1.604021, 1.393751, 29.161533], [1.604021, 1.393751, 36.935904], [1.604021, 1.393751, 44.710275], [4.425521, 1.393137, 28.93753], [4.425521, 1.393137, 36.711901], [4.425521, 1.393137, 44.486272], [1.604695, 4.215251, 29.161533], [1.604695, 4.215251, 36.935904], [1.604695, 4.215251, 44.710275], [4.426195, 4.214637, 28.93753], [4.426195, 4.214637, 36.711901], [4.426195, 4.214637, 44.486272], [5.689946, 5.625954, 23.218753], [5.689946, 5.625954, 30.993124], [5.689946, 5.625954, 38.767495], [5.689946, 5.625954, 46.541866], [3.16177, 2.804454, 30.993124], [3.16177, 2.804454, 38.767495], [3.16177, 2.804454, 46.541866], [0.193608, 5.625694, 25.162346], [0.193608, 5.625694, 32.936717], [0.193608, 5.625694, 40.711088], [3.015108, 2.804194, 25.162346], [3.015108, 2.804194, 32.936717], [3.015108, 2.804194, 40.711088], [2.8215, 2.8215, 0.0], [0.193608, 5.625694, 29.049531], [0.193608, 5.625694, 36.823902], [0.193608, 5.625694, 44.598273], [3.015108, 2.804194, 29.049531], [3.015108, 2.804194, 36.823902], [3.015108, 2.804194, 44.598273], [3.034544, 5.626315, 27.105939], [3.034544, 5.626315, 34.88031], [3.034544, 5.626315, 42.654681], [0.174172, 2.804815, 27.105939], [0.174172, 2.804815, 34.88031], [0.174172, 2.804815, 42.654681], [2.995672, 5.625073, 23.218753], [2.995672, 5.625073, 30.993124], [2.995672, 5.625073, 38.767495], [2.995672, 5.625073, 46.541866], [0.213044, 2.803573, 30.993124], [0.213044, 2.803573, 38.767495], [0.213044, 2.803573, 46.541866]]}, "structure_after_relaxing_A": {"symbols": ["O", "O", "O", "O", "O", "O", "O", "O", "O", "O", "O", "O", "O", "O", "O", "O", "O", "O", "O", "O", "O", "O", "O", "O", "O", "O", "O", "O", "O", "O", "O", "O", "O", "Al", "Al", "Al", "Lu", "Lu", "Lu", "Lu", "Lu", "Lu", "Lu", "Lu", "La", "La", "La", "La", "La", "La", "La", "La", "La", "La", "La", "O", "O", "O", "O", "O", "O", "O", "O", "O", "O", "O", "O", "O", "O", "O", "O", "O", "O", "O", "O", "O", "O", "O", "O", "O", "O", "O", "O", "O", "O", "O", "O", "O", "O", "O", "O", "O", "O", "O", "Ti", "Ti", "Ti", "Ti", "Ti", "Ti", "Ti", "Ti", "Ti", "Ti", "Ti", "Ti", "Ti", "Pb", "Pb", "Pb", "Pb", "Pb", "Pb", "Pb", "Pb", "Pb", "Pb", "Pb", "Pb", "Pb"], "cell": [[5.643, 0.0, 0.0], [0.0, 5.643, 0.0], [0.193608, -0.017306, 48.485459]], "positions": [[1.646619, 1.416378, 48.474637], [1.177259, 1.515971, 8.052609], [1.248887, 1.509499, 16.489332], [4.22181, 1.120675, 8.834144], [4.288639, 1.133792, 17.233623], [1.636211, 4.256863, 48.459863], [1.561995, 4.509739, 8.052222], [1.620333, 4.505319, 16.493806], [4.606547, 4.114443, 8.833757], [4.658229, 4.116193, 17.283756], [0.397262, 0.112562, 1.98885], [0.643514, 0.154401, 10.425651], [0.656157, 0.134494, 18.802738], [2.475231, 2.933491, 2.008296], [2.34756, 2.987971, 10.538569], [2.443422, 2.918548, 18.961601], [1.112674, 1.728628, 4.755121], [1.169939, 1.744045, 13.225532], [1.26059, 1.748384, 21.674836], [3.753532, 0.912698, 3.757547], [3.992706, 1.056282, 12.089052], [4.170678, 1.123071, 20.389723], [1.747309, 4.538194, 4.754259], [1.861502, 4.567838, 13.240497], [2.153099, 4.741299, 21.137081], [4.735218, 3.756307, 3.744445], [4.684269, 3.880076, 12.104017], [4.945771, 3.726266, 20.851644], [5.132089, 5.481071, 6.451734], [5.210695, 5.469719, 14.903898], [3.426689, 2.651859, 6.333616], [3.506648, 2.636149, 14.79098], [3.3709, 2.804397, 23.275509], [0.047725, -0.05161, 0.104003], [0.070403, 5.636707, 8.443183], [0.116615, 5.638874, 16.864179], [2.891903, 2.815207, 8.443183], [2.958441, 2.815045, 16.868665], [-0.016063, 5.659848, 4.233554], [0.105604, 5.63356, 12.664774], [0.209481, 5.614722, 21.0038], [2.879493, 2.821237, 4.217353], [2.927104, 2.81206, 12.664774], [3.00598, 2.805665, 21.067695], [2.847603, 5.572377, 1.913404], [2.990327, 5.436466, 10.451555], [2.982088, 5.469312, 18.850807], [5.646403, 2.786306, 1.913924], [5.668132, 2.581452, 10.441835], [0.075032, 2.584164, 18.878786], [2.768562, 0.19601, 6.393264], [2.863882, 0.187655, 14.877994], [0.119233, 3.053946, 6.42029], [0.186077, 3.042669, 14.887714], [0.145001, 2.947335, 23.278784], [1.54865, 1.398831, 24.952645], [1.604021, 1.393751, 32.824716], [1.615451, 1.482057, 40.638175], [4.45858, 1.368474, 25.249832], [4.425521, 1.393137, 33.048718], [4.441525, 1.471258, 40.822355], [4.24703, 1.44319, 0.332629], [1.628494, 4.154716, 25.008829], [1.604695, 4.215251, 32.824716], [1.624156, 4.305652, 40.648769], [4.475646, 4.13911, 25.353344], [4.426195, 4.214637, 33.048718], [4.431078, 4.285205, 40.814668], [4.311534, 4.279547, 0.361437], [0.385045, 5.529623, 27.114145], [0.34027, 5.625434, 34.88031], [0.328961, 5.744655, 42.708206], [2.878957, 2.669797, 27.115857], [2.868446, 2.803934, 34.88031], [2.926939, 2.920827, 42.710768], [1.634278, 1.303328, 29.163725], [1.604021, 1.393751, 36.935904], [1.624506, 1.485258, 44.764253], [4.432283, 1.319938, 28.963861], [4.425521, 1.393137, 36.711901], [4.472884, 1.499009, 44.6006], [1.608389, 4.132298, 29.157515], [1.604695, 4.215251, 36.935904], [1.633345, 4.31162, 44.769024], [4.441523, 4.142629, 28.949411], [4.426195, 4.214637, 36.711901], [4.430306, 4.310491, 44.603171], [5.653304, 5.427673, 23.262213], [5.706454, 5.537013, 30.996792], [5.689946, 5.625954, 38.767495], [5.728035, 5.735608, 46.675277], [3.163116, 2.723338, 30.997088], [3.16177, 2.804454, 38.767495], [3.206606, 2.912384, 46.627929], [0.146887, 5.770528, 25.138224], [0.193608, 5.625694, 32.936717], [0.170472, 5.49294, 40.747455], [3.039272, 2.965553, 25.152344], [3.015108, 2.804194, 32.936717], [3.022543, 2.676983, 40.719192], [2.767656, 2.762203, 0.067151], [0.190697, 5.781227, 29.046376], [0.193608, 5.625694, 36.823902], [0.170439, 5.48137, 44.73723], [3.019635, 2.955307, 29.051504], [3.015108, 2.804194, 36.823902], [3.015564, 2.660976, 44.65206], [2.96849, 5.89537, 27.118198], [3.034544, 5.626315, 34.88031], [2.944936, 5.355365, 42.698073], [0.192886, 3.067216, 27.146516], [0.174172, 2.804815, 34.88031], [0.175971, 2.518098, 42.695968], [2.834853, 5.789955, 23.108002], [2.998593, 5.816082, 31.0078], [2.995672, 5.625073, 38.767495], [2.961173, 5.383969, 46.617755], [0.198368, 2.998635, 31.014217], [0.213044, 2.803573, 38.767495], [0.135699, 2.559616, 46.600072]]}}, "run_times": ["r²SCAN relaxation of a strained layer in the DFT code, 4 runs (20 atoms): 21 to 159 s each on 16 vCPUs (AMD EPYC, Intel Xeon).", "r²SCAN bands and permittivity of a strained layer in the DFT code, 2 runs (20 atoms): 64 to 217 s each on 16 vCPUs (AMD EPYC, Intel Xeon).", "r²SCAN, HSE06, dielectric-dependent hybrid and spin–orbit levels of a strained layer in the DFT code, 2 runs (20 atoms): 257 to 351 s each on 16 vCPUs (Intel Xeon).", "r²SCAN relaxation of the superlattice (120 atoms): 379 s on 16 vCPUs (AMD EPYC)."]}